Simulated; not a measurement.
{"formula": "Ti2Ir2BiAs", "space_group": "Pm", "property": "point defect", "of": {"defect": "As vacancy", "site": ["As", "1b", 0.6203, 0.5, 0.39]}, "method": {"name": "HSE06 supercell at one k-point, with the atoms held where r²SCAN left them after a search in PBEsol, and corrected for its size", "program": "VASP 6.6.1, with our DFT code for the band gap and the permittivities, and pydefect 0.10.1 for the correction"}, "notes": ["Each charge's spin was chosen at a k-point that splits degenerate levels, and in PBEsol unless another came close there, so a higher one may be the true one.", "The remaining notes are on the crystal's structure and ground state.", "With spin–orbit coupling a gap in r²SCAN is usually too narrow, so it needn't be nearer the real one than the gap without."], "caution": "Some of these results are doubtful; see the notes after them.", "values": {"host_band_gap_eV": 1.24, "stable_charges": [1, 0, -1, -2, -3], "further_charges_may_be_stable": true, "transition_levels": [{"charges": "+1/0", "above_valence_band_eV": 0.44, "below_conduction_band_eV": 0.8}, {"charges": "0/-1", "above_valence_band_eV": 0.56, "below_conduction_band_eV": 0.68}, {"charges": "-1/-2", "above_valence_band_eV": 0.9, "below_conduction_band_eV": 0.34}, {"charges": "-2/-3", "above_valence_band_eV": 1.0, "below_conduction_band_eV": 0.24}]}, "structure": {"cell": {"a": 10.539, "b": 4.289, "c": 10.606, "beta": 109.55}, "sites": [["Ti", "1a", 0, 0, 0], ["Ti", "1a", 0.2403, 0, 0.7553], ["Ti", "1a", 0.489, 0, 0.5099], ["Ti", "1a", 0.748, 0, 0.2739], ["Ti", "1b", 0.1194, 0.5, 0.3985], ["Ti", "1b", 0.3729, 0.5, 0.1353], ["Ti", "1b", 0.6128, 0.5, 0.8787], ["Ti", "1b", 0.8736, 0.5, 0.635], ["Ir", "1a", 0.0018, 0, 0.7563], ["Ir", "1a", 0.238, 0, 0.5174], ["Ir", "1a", 0.5071, 0, 0.2729], ["Ir", "1a", 0.7437, 0, 0.0078], ["Ir", "1b", 0.1239, 0.5, 0.1172], ["Ir", "1b", 0.3595, 0.5, 0.8732], ["Ir", "1b", 0.604, 0.5, 0.6242], ["Ir", "1b", 0.8728, 0.5, 0.4009], ["Bi", "1a", 0.2441, 0, 0.2622], ["Bi", "1a", 0.4926, 0, 0.0118], ["Bi", "1a", 0.7433, 0, 0.7555], ["Bi", "1b", 0.8746, 0.5, 0.1407], ["As", "1a", 0.9938, 0, 0.5134], ["As", "1b", 0.1202, 0.5, 0.8783], ["As", "1b", 0.3651, 0.5, 0.6342], ["As", "1b", 0.6203, 0.5, 0.39]], "relaxed_in": "r²SCAN", "starting_structure": "a calculated one from the Open Quantum Materials Database"}, "ground_state": {"method": "r²SCAN", "program": "our DFT code", "energy_above_hull_meV_per_atom": 69, "magnetic_order": "none"}, "notes_on_the_results": {"notes": ["Charges from +3 to −3 were calculated, in a supercell of 72 atoms whose images lie 10.5 Å apart. There, at one mean-value k-point, away from Γ, VASP relaxed 19 defect structures with PBEsol, and then, with r²SCAN, the best at each charge that the defect held. A relaxation stops, often at its first step in the second functional, once it is predicted to gain under 4 meV more in the first or 8 meV in the second, and that gain is counted. One that runs out of steps may have up to 50 meV left. The size correction (after Kumagai and Oba) uses a static permittivity of 27. Of three sites it is on the one that is lowest at a charge of +1, by 0.11 and 0.15 eV in PBEsol. Its other charges were started only there, and on another site its levels may differ. Of the four sites that As has, only three were calculated.", "VASP then ran HSE06 on five of the defect's structures and on the perfect cell, with the atoms held. Those are the states that were stable in r²SCAN or might become so, and the hybrid hasn't tested any other charge. The valence-band top is the perfect cell's highest level, moved by r²SCAN's step from its k-point to the true top, and the gap of 1.2 eV is HSE06's by our DFT code. These values leave out spin–orbit coupling, which narrows the ground state's gap by 0.12 eV.", "As the Fermi level rises through the gap, the defect's charge seems to go from +1 to 0, then −1, then −2, then −3. (+1/0) lies 0.44 eV above the valence-band top and 0.80 eV below the conduction-band bottom. (0/−1) lies 0.56 eV above the valence-band top and 0.68 eV below the conduction-band bottom. (−1/−2) lies 0.90 eV above the valence-band top and 0.34 eV below the conduction-band bottom. (−2/−3) lies 1.00 eV above the valence-band top and 0.24 eV below the conduction-band bottom.", "Counting from the valence-band top, the study from r²SCAN's energies, in the same gap, has (+1/0) at 0.44 eV; (0/−1) at 0.60 eV; (−1/−2) at 0.83 eV; (−2/−3) at 0.95 eV.", "At a charge of +1, its 4 nearest Ir (at first 2.55 to 2.62 Å away) move about 0.05 Å outwards, and its 6 nearest Ti (at first 3.01 to 3.06 Å away) move about 0.05 Å outwards. At a charge of 0, with one unpaired electron and 69% of the atoms' spin on three Ti, its 4 nearest Ir (at first 2.55 to 2.62 Å away) move about 0.05 Å outwards, and its 6 nearest Ti (at first 3.01 to 3.06 Å away) move about 0.05 Å outwards. At a charge of −1, with two unpaired electrons and 59% of the atoms' spin on three Ti, its 4 nearest Ir (at first 2.55 to 2.62 Å away) move about 0.05 Å outwards, and its 6 nearest Ti (at first 3.01 to 3.06 Å away) move by under 0.05 Å on average. At a charge of −2, with one unpaired electron and 45% of the atoms' spin on two Ti, its 4 nearest Ir (at first 2.55 to 2.62 Å away) move about 0.05 Å outwards, and its 6 nearest Ti (at first 3.01 to 3.06 Å away) move by under 0.05 Å on average. At a charge of −3, its 4 nearest Ir (at first 2.55 to 2.62 Å away) move about 0.05 Å outwards, and its 6 nearest Ti (at first 3.01 to 3.06 Å away) move by up to 0.1 Å outwards and 0.2 Å inwards.", "That near the conduction-band bottom, and at so high a charge, (−2/−3) may not lie in the gap at all, given the error of the correction for the cell's size.", "The study in r²SCAN has these doubts, which the hybrid hasn't tested. A separate search, for the crystal's doping limits, found this defect lower, with a formation energy at the valence-band top of 5.09 eV at a charge of −2, 5.96 eV at −3 and 7.03 eV at −4, though perhaps on another site. So a stable charge or a level may be missing or wrong here.", "In r²SCAN another spin lay about as low at a charge of −2 and −3. The hybrid wasn't run with that spin, so such a charge may be more stable than it seems here.", "The charges 0 and −2 are stable by 0.06 eV at most, which is within this method's error, so they may not all be stable.", "The remaining notes are on the crystal's structure and ground state.", "The ground state's band edges weren't searched for again with spin–orbit coupling, so its gap with that may be too wide.", "Spin–orbit coupling narrows the gap in r²SCAN little, if at all. In our tests on such compounds of Pb, Bi or Po, that gap was typically 20 to 30% narrower than HSE06's, which may itself be too wide."], "on_the_method": {"known_error": "This sort of defect wasn't checked systematically, but donors' levels deeper than 0.1 eV were 0.3 eV from measured ones on average, and anion vacancies' 0.5 eV."}}, "run_times": {"this_property": ["Our DFT code, r²SCAN single point (24 atoms, 24 k-points): 58 s on 4 vCPUs (Intel Xeon).", "Our DFT code, HSE06 single point with band energies (24 atoms, 48 k-points, bands at 1 k-point): 7.2 min on 32 vCPUs (Intel Xeon).", "Our DFT code, r²SCAN single point with band energies (24 atoms, 48 k-points, bands at 4 k-points): 12 s on 16 vCPUs (AMD EPYC).", "Our DFT code, r²SCAN DFPT Γ-point phonons, permittivity and Born charges with their ground state (24 atoms, 63 k-points, 250-point k-mesh for the density and further k-points of its own for the field's response): 12 min on 16 vCPUs (AMD EPYC).", "pydefect, finite-size charge corrections, 27 runs: 1 to 4 s each on 4 vCPUs (AMD EPYC), summing to 73 s.", "Its runs, timed or not, include those on the perfect crystal, and the semilocal search for the defect's structures."]}}